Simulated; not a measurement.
{"formula": "FeOCl", "space_group": "Pmmn", "property": "how the gap and the moments change with volume and pressure", "method": {"name": "a calculation under pressure, starting from the crystal as relaxed in PBE", "program": "our DFT code", "run_in": "PBE", "as_run": ["Our DFT code calculated the response to pressure, in PBE."], "in_general": "The crystal is held at 2% less and more volume, or 1% if its gap is narrow, with its shape and atoms relaxed, in the ground state's own method and magnetic order. The gap is that method's own, and not a hybrid's. No slope counts where the two sides differ widely, as when another band edge or spin state takes over. Our DFT code or VASP gives each cell's forces, stress, moments and levels. Our DFT code relaxes the atoms, and our own scripts do so for VASP, whose stress they correct for its cutoff. They also choose the cells and take differences."}, "notes": ["Our DFT code calculated the response to pressure, in PBE.", "These calculations were built for searches that have targets. A number that is said to meet or count for no target, or not to be judged, is one that we don't rely on."], "values": {"gap's_slope_with_the_logarithm_of_the_volume_in_eV": 0.07, "gap's_slope_with_pressure_in_meV_per_GPa": null, "least_direct_gap's_slope_with_the_logarithm_of_the_volume_in_eV": 0.07, "growth_of_the_moments_for_1%_more_volume_in_%": 0.01, "bulk_modulus_under_hydrostatic_pressure_in_GPa": null}, "structure": {"origin_choice": 2, "cell": {"a": 3.378, "b": 3.694, "c": 8.907}, "sites": [["Fe", "2a", 0.25, 0.25, 0.1065], ["O", "2b", 0.25, 0.75, 0.0452], ["Cl", "2b", 0.25, 0.75, 0.7069]], "relaxed_in": "PBE", "starting_structure": "a measured one from the Crystallography Open Database"}, "notes_on_the_results": {"notes": ["Under pressure: with 1% less and more volume (steps of 0.01 in ln V), and the shape and atoms relaxed, in the same magnetic order, the pressure changes by +0.04 and −0.03 GPa, which is a bulk modulus of 3.2 GPa. Each 1% of volume changes a by 0.01%, b by 0.01% and c by 0.98%. Since layers, chains and molecules are too easily squeezed without dispersion forces, that modulus can't be trusted, and nor can a slope per GPa, so neither counts for a target.", "The PBE gap changes by −1 meV when squeezed and by +1 meV when stretched, so dE/d ln V is 0.07 eV and dE/dP is −21.4 meV per GPa.", "The least direct gap changes by −1 meV when squeezed and by +1 meV when stretched, so its dE/d ln V is 0.07 eV and its dE/dP is −23.0 meV per GPa.", "The integral of the spin density's size, which is 1.32 μB per atom, changes by −0.02% when squeezed and by +0.01% when stretched, so d ln m/d ln V is 0.01."]}, "run_times": {"this_calculation": ["Our DFT code, PBE relaxation in a fixed cell, 7 runs (12 atoms, 180 k-points, spin-polarised): from 5 s (1 step) to 26 s (6 steps) on 16 vCPUs, summing to 1.7 min.", "Our DFT code, PBE single point with band energies, 3 runs (12 atoms, 180 k-points, bands at 71 k-points, spin-polarised): 10 to 12 s each on 16 vCPUs (AMD EPYC), summing to 34 s.", "Together these used 36 vCPU-minutes."]}}